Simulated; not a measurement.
{"formula": "Sc5Pt", "space_group": "C2/m", "property": "a calculation that gave no result", "of": {"calculation": "magnetocrystalline anisotropy", "settings": {"functional": "r2SCAN", "self-consistent": false}}, "method": {"name": "magnetocrystalline anisotropy, for the crystal as relaxed in r²SCAN", "program": "dft"}, "notes": ["The remaining notes are on the crystal's structure and ground state.", "r²SCAN can give a metal moments that are too large, or that the real one lacks, and can choose the wrong order."], "structure": {"cell": {"a": 11.155, "b": 3.417, "c": 7.64, "beta": 112.08}, "sites": [["Sc", "2a", 0, 0, 0], ["Sc", "4i", 0.3317, 0, 0.2044], ["Sc", "4i", 0.3606, 0, 0.6321], ["Pt", "2c", 0, 0, 0.5]], "relaxed_in": "r²SCAN", "starting_structure": "a calculated one from the Alexandria database"}, "ground_state": {"method": "r²SCAN", "program": "dft", "energy_above_hull_meV_per_atom": 85, "magnetic_order": "ferromagnetic"}, "notes_on_the_results": {"notes": ["The anisotropy is not settled, since the spins' response to spin–orbit coupling could not be solved."]}, "run_times": {"this_calculation": ["r²SCAN single point with force-theorem magnetic anisotropy, stopped by an error (6 atoms, 288 k-points, spin-polarised): 27 s on 16 vCPUs (AMD EPYC)."]}}